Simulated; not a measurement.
{"material": "Pb(111) on PtSi(111) (MnP structure)", "family": "metal films on silicides and a germanide", "design": {"metal": "Pb(111)", "substrate": "PtSi(111)"}, "interface": "Pb(111) on PtSi(111) (MnP structure)", "metal_structure": "fcc", "model": "A clean film on a clean face, at 0 K. It is strained to a common cell with at least six of its atoms to a layer, and never to a smaller one or a multiple of that, even where the two lattices match, so it usually meets the face at many different sites. The work of adhesion is the work to part them, or twice the metal's surface energy if that is less. The contact angle follows from it by the Young–Dupré equation.", "method": "r²SCAN+rVV10 with PAW at 450 eV, in the DFT code. The learned potential PET-MAD searched for the face's reconstruction and the film's placing, and DFT relaxed the lowest that it found, with the ceramic's lower half held and the film's outer layers rigid. There is no dipole correction. Each material's crystal and surface energy, and an insulator's band edges, were calculated once beforehand, and aren't among this design's timed runs.", "check_against_measurements": {"summary": "No measurement of wetting was found for these crystals, so the values are unchecked. On insulating oxides and halides, the same method's changes were 0.73 J/m² off, against 0.84 for predicting none.", "properties": {}}, "caution": "Some of these results are doubtful; see the notes after them.", "work_of_adhesion_J_per_m2": 0.93, "work_to_part_J_per_m2": 1.48, "work_to_part_before_sides_relax_J_per_m2": 1.77, "work_to_part_by_PET_MAD_J_per_m2": 1.09, "given_back_as_sides_relax_J_per_m2": {"film": 0.18, "ceramic": 0.11}, "contact_angle_degrees": 0, "metal_surface_energy_J_per_m2": 0.47, "ceramic_surface_energy_mean_of_both_faces_J_per_m2": 1.62, "first_layer_above_highest_ceramic_atom_angstrom": 1.94, "first_layer_to_nearest_ceramic_atom": {"Pb–Pt": {"least_angstrom": 2.81, "mean_angstrom": 2.89, "film_atoms": 8, "film_atoms_near_the_least": 8, "near_means_within_angstrom": 0.35}, "Pb–Si": {"least_angstrom": 3.03, "mean_angstrom": 3.29, "film_atoms": 8, "film_atoms_near_the_least": 5, "near_means_within_angstrom": 0.35}}, "in_the_top_angstrom_of_a_cell_of_the_bare_face": "3 Pt and 3 Si", "area_angstrom2": 88.7, "film_principal_strains": [0.0553, -0.0112], "angle_as_laid_between_film_shortest_in_plane_bond_and_face_shortest_repeat_degrees": 13.1, "k_mesh": [4, 2, 1], "crystals": ["PtSi is indexed in Pnma, with a = 5.602 Å, b = 3.598 Å, c = 5.934 Å, as DFT relaxed it. It started from the Crystallography Open Database's entry 2106969, which PET-MAD relaxed first."], "structure_relaxed_by_PET_MAD": {"cell_angstrom": [[-1.945, 6.662, 0.0], [-11.372, -6.662, 0.0], [0.0, 0.0, 31.439]], "elements": ["Pt", "Pt", "Si", "Si", "Pt", "Pt", "Si", "Si", "Si", "Si", "Pt", "Pt", "Si", "Si", "Pt", "Pt", "Pt", "Pt", "Si", "Si", "Pt", "Pt", "Si", "Si", "Si", "Si", "Pt", "Pt", "Si", "Si", "Pt", "Pt", "Pt", "Pt", "Si", "Si", "Pt", "Pt", "Si", "Si", "Si", "Si", "Pt", "Pt", "Si", "Si", "Pt", "Pt", "Pt", "Pt", "Si", "Si", "Pt", "Pt", "Si", "Si", "Si", "Si", "Pt", "Pt", "Si", "Si", "Pt", "Pt", "Pb", "Pb", "Pb", "Pb", "Pb", "Pb", "Pb", "Pb", "Pb", "Pb", "Pb", "Pb", "Pb", "Pb", "Pb", "Pb", "Pb", "Pb", "Pb", "Pb", "Pb", "Pb", "Pb", "Pb", "Pb", "Pb", "Pb", "Pb", "Pb", "Pb", "Pb", "Pb"], "positions_angstrom": [[-5.005, -0.172, 5.5], [-11.663, -0.172, 5.5], [-2.602, 5.944, 5.728], [-7.315, -0.718, 5.728], [-2.453, 0.935, 6.179], [-9.111, 0.935, 6.179], [-0.798, 2.681, 6.113], [-7.456, 2.681, 6.113], [-5.06, 2.088, 5.836], [-9.774, -4.574, 5.836], [-3.42, 3.707, 6.345], [-8.134, -2.954, 6.345], [-3.253, -1.38, 6.524], [-9.911, -1.38, 6.524], [-5.748, -1.968, 7.447], [-12.407, -1.968, 7.447], [-6.71, 0.835, 7.76], [-11.423, -5.827, 7.76], [-2.531, 0.504, 8.471], [-9.189, 0.504, 8.471], [-4.355, 2.1, 8.751], [-9.069, -4.562, 8.751], [-2.872, 3.994, 8.802], [-7.586, -2.668, 8.802], [-6.855, 2.941, 8.902], [-11.569, -3.721, 8.902], [-3.403, -1.806, 9.015], [-10.061, -1.806, 9.015], [-5.196, -0.194, 9.291], [-11.854, -0.194, 9.291], [-1.074, -0.575, 10.049], [-7.732, -0.575, 10.049], [-1.987, 2.175, 10.383], [-8.645, 2.173, 10.382], [-4.507, 1.776, 11.154], [-9.216, -4.885, 11.158], [-6.279, 3.411, 11.401], [-10.992, -3.25, 11.405], [-2.833, -1.339, 11.57], [-9.488, -1.344, 11.572], [-2.146, 4.264, 11.621], [-6.857, -2.401, 11.621], [-5.346, -0.534, 11.708], [-12.008, -0.528, 11.718], [-0.491, 1.116, 12.01], [-7.145, 1.112, 12.005], [-2.983, 0.801, 12.704], [-9.641, 0.789, 12.702], [-3.944, 3.566, 13.091], [-8.648, -3.097, 13.09], [-6.381, 3.031, 13.887], [-11.106, -3.606, 13.884], [-1.482, 4.684, 14.158], [-6.18, -2.0, 14.149], [-4.553, -0.31, 14.364], [-11.241, -0.248, 14.365], [-2.192, -1.054, 14.408], [-8.861, -1.062, 14.436], [-0.623, 0.766, 14.396], [-7.295, 0.749, 14.385], [-2.392, 2.426, 14.719], [-9.053, 2.417, 14.744], [-4.705, 1.89, 15.236], [-9.439, -4.712, 15.261], [-16.823, 0.27, 17.301], [-17.861, 3.838, 17.294], [-20.171, 1.124, 17.224], [-22.699, -2.406, 17.099], [-13.638, 1.609, 17.254], [-19.273, -2.25, 17.101], [-23.635, 0.716, 17.564], [-14.701, 4.85, 17.086], [-14.686, -0.014, 20.257], [-15.824, 3.281, 20.068], [-18.331, 0.825, 20.227], [-20.974, -1.613, 20.084], [-23.368, -4.262, 20.154], [-19.325, 4.165, 20.265], [-21.87, 1.776, 20.266], [-24.56, -1.05, 20.307], [-12.835, 0.428, 23.079], [-13.807, 3.759, 23.079], [-16.407, 1.261, 23.079], [-19.007, -1.238, 23.079], [-21.607, -3.736, 23.079], [-17.379, 4.592, 23.079], [-19.979, 2.093, 23.079], [-22.579, -0.405, 23.079], [-16.949, -0.682, 25.939], [-17.922, 2.649, 25.939], [-20.522, 0.15, 25.939], [-23.122, -2.348, 25.939], [-14.35, 1.816, 25.939], [-19.549, -3.18, 25.939], [-24.094, 0.983, 25.939], [-15.322, 5.147, 25.939]]}, "structure_relaxed_by_DFT": {"cell_angstrom": [[-1.945, 6.662, 0.0], [-11.372, -6.662, 0.0], [0.0, 0.0, 31.439]], "elements": ["Pt", "Pt", "Si", "Si", "Pt", "Pt", "Si", "Si", "Si", "Si", "Pt", "Pt", "Si", "Si", "Pt", "Pt", "Pt", "Pt", "Si", "Si", "Pt", "Pt", "Si", "Si", "Si", "Si", "Pt", "Pt", "Si", "Si", "Pt", "Pt", "Pt", "Pt", "Si", "Si", "Pt", "Pt", "Si", "Si", "Si", "Si", "Pt", "Pt", "Si", "Si", "Pt", "Pt", "Pt", "Pt", "Si", "Si", "Pt", "Pt", "Si", "Si", "Si", "Si", "Pt", "Pt", "Si", "Si", "Pt", "Pt", "Pb", "Pb", "Pb", "Pb", "Pb", "Pb", "Pb", "Pb", "Pb", "Pb", "Pb", "Pb", "Pb", "Pb", "Pb", "Pb", "Pb", "Pb", "Pb", "Pb", "Pb", "Pb", "Pb", "Pb", "Pb", "Pb", "Pb", "Pb", "Pb", "Pb", "Pb", "Pb"], "positions_angstrom": [[-5.005, -0.172, 5.5], [-11.663, -0.172, 5.5], [-2.602, 5.944, 5.728], [-7.315, -0.718, 5.728], [-2.453, 0.935, 6.179], [-9.111, 0.935, 6.179], [-0.798, 2.681, 6.113], [-7.456, 2.681, 6.113], [-5.06, 2.088, 5.836], [-9.774, -4.574, 5.836], [-3.42, 3.707, 6.345], [-8.134, -2.954, 6.345], [-3.253, -1.38, 6.524], [-9.911, -1.38, 6.524], [-5.748, -1.968, 7.447], [-12.407, -1.968, 7.447], [-6.71, 0.835, 7.76], [-11.423, -5.827, 7.76], [-2.531, 0.504, 8.471], [-9.189, 0.504, 8.471], [-4.355, 2.1, 8.751], [-9.069, -4.562, 8.751], [-2.872, 3.994, 8.802], [-7.586, -2.668, 8.802], [-6.855, 2.941, 8.902], [-11.569, -3.721, 8.902], [-3.403, -1.806, 9.015], [-10.061, -1.806, 9.015], [-5.196, -0.194, 9.291], [-11.854, -0.194, 9.291], [-1.074, -0.575, 10.049], [-7.732, -0.575, 10.049], [-1.994, 2.194, 10.376], [-8.65, 2.186, 10.372], [-4.516, 1.809, 11.134], [-9.229, -4.857, 11.136], [-6.296, 3.426, 11.397], [-11.009, -3.235, 11.397], [-2.848, -1.334, 11.538], [-9.504, -1.34, 11.536], [-2.162, 4.272, 11.619], [-6.875, -2.394, 11.613], [-5.376, -0.51, 11.696], [-12.038, -0.503, 11.693], [-0.529, 1.12, 11.967], [-7.18, 1.12, 11.96], [-3.028, 0.786, 12.676], [-9.687, 0.77, 12.674], [-3.974, 3.54, 13.053], [-8.682, -3.127, 13.039], [-6.436, 3.026, 13.861], [-11.161, -3.612, 13.854], [-1.542, 4.67, 14.092], [-6.251, -2.018, 14.089], [-4.624, -0.325, 14.306], [-11.308, -0.27, 14.324], [-2.234, -1.074, 14.383], [-8.895, -1.085, 14.392], [-0.688, 0.756, 14.309], [-7.353, 0.735, 14.301], [-2.451, 2.422, 14.737], [-9.117, 2.404, 14.738], [-4.796, 1.87, 15.198], [-9.531, -4.732, 15.215], [-16.904, 0.209, 17.237], [-17.925, 3.816, 17.225], [-20.281, 1.11, 17.121], [-22.797, -2.453, 17.03], [-13.714, 1.496, 17.157], [-19.324, -2.28, 17.032], [-23.7, 0.629, 17.456], [-14.721, 4.694, 17.019], [-14.833, -0.084, 20.21], [-15.885, 3.191, 20.058], [-18.424, 0.852, 20.128], [-21.094, -1.727, 19.984], [-23.458, -4.218, 20.043], [-19.32, 4.135, 20.163], [-21.972, 1.686, 20.167], [-24.632, -1.002, 20.228], [-12.856, 0.454, 22.881], [-13.828, 3.784, 22.881], [-16.428, 1.286, 22.881], [-19.028, -1.212, 22.881], [-21.628, -3.71, 22.881], [-17.4, 4.617, 22.881], [-20.0, 2.119, 22.881], [-22.6, -0.379, 22.881], [-16.971, -0.657, 25.741], [-17.943, 2.674, 25.741], [-20.543, 0.176, 25.741], [-23.143, -2.322, 25.741], [-14.371, 1.842, 25.741], [-19.57, -3.155, 25.741], [-24.115, 1.009, 25.741], [-15.343, 5.172, 25.741]]}, "work_of_adhesion_is_capped": "The calculated work to part is larger than the metal's own work of cohesion, so the work of adhesion is the latter. The work to part is the interface's, and a margin of under about 0.1 J/m² doesn't settle which would break first.", "notes_on_the_results": {"warnings": ["The first layer's atoms have moved sideways against one another by 0.7 Å in rms, so that layer has turned or rearranged under the rest of the film, and the results are for that structure. In PET-MAD this placing takes 1.09 J/m² to part, against a median of 1.09 for all 16.", "The ceramic's top, from which the height is taken, is at its highest Pt, and 0.29 Å above the bare face's. Of the atoms in its outer 1 Å, 2 of 6 Pt have risen by 0.28 to 0.29 Å and 2 of 6 Si have sunk by 0.27 to 0.28 Å. The rest have kept their heights within 0.1 Å."]}, "run_times": ["search of a film's placings with PET-MAD (96 atoms): 72 s on 16 vCPUs (AMD EPYC).", "r²SCAN+rVV10 relaxation of a slab, 5 runs (32 to 96 atoms): 31 to 360 s each on 16 vCPUs (AMD EPYC, Intel Xeon)."]}